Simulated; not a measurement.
{"formula": "SrVO3", "space_group": "P4/mbm", "property": "magnetocrystalline anisotropy and orbital moments", "method": {"name": "r²SCAN with spin–orbit coupling, by second variation with a local stand-in for r²SCAN's exchange–correlation kernel in the spins' response", "program": "dft", "known_error": "On insulators with first-row d³ or high-spin d⁵ ions in our tests, it missed the measured anisotropy by up to 0.35 meV per magnetic atom."}, "notes": ["These values belong to the calculated collinear order, which may well not be the real one, and another order would have others.", "The finest k-mesh has 1,960 points, with 131 empty bands and a smearing of 0.1 eV.", "An element's sites are numbered as they come in the structure.", "The remaining notes are on the crystal's structure and ground state.", "r²SCAN+U can choose the wrong magnetic order, or give one to a crystal that really has none.", "A U can give moments to a compound with one d electron that really has none, as it does the metal SrVO₃, and VO₂, whose ions really pair."], "caution": "Some of these results are doubtful; see the notes after them.", "values": {"anisotropy_constant_MJ_per_m3": null}, "structure": {"cell": {"a": 5.406, "c": 3.936}, "sites": [["Sr", "2a", 0, 0, 0], ["V", "2c", 0, 0.5, 0.5], ["O", "2d", 0, 0.5, 0], ["O", "4h", 0.2407, 0.7407, 0.5]], "relaxed_in": "r²SCAN+U (U = 1 eV on V)", "starting_structure": "a calculated one from the Open Quantum Materials Database"}, "ground_state": {"method": "r²SCAN+U", "program": "dft", "energy_above_hull_meV_per_atom": 0, "magnetic_order": "antiferromagnetic"}, "notes_on_the_results": {"notes": ["None of the figures below is given as a value, since r²SCAN loses the gap that the crystal has in its ground state.", "Spin–orbit coupling is added to the collinear state by second variation. In r²SCAN the spin moments within atomic spheres are V ±0.70, O2 ±0.04 μB. This calculation leaves out the U, so its moments and gap differ from the ground state's.", "The easy axis comes out as c. Spins at right angles to it, along a, cost 0.0116 meV per magnetic atom more, so K = 0.0323 MJ/m³, to within about 0.0065 from the k-points and their smearing.", "Orbital moments within atomic spheres, in second variation, with the spins along c and then along a, and positive where parallel to the atom's spin: V −0.017 and −0.019 μB.", "In the calculated order, spins are parallel out to 3.82 Å, and opposed in all of the V–V pairs at 3.94 Å and in none at 5.41 Å. The real crystal's pattern can be another.", "The remaining notes are on the crystal's structure and ground state.", "The crystal's relaxation began in space group Pnma with 20 atoms in the primitive cell, and ended within 0.03 Å of the higher symmetry of space group P4/mbm."]}, "run_times": {"this_property": ["r²SCAN single point with force-theorem magnetic anisotropy (20 atoms, 64 k-points, spin-polarised): 52 s on 4 vCPUs (AMD EPYC).", "r²SCAN single point with force-theorem magnetic anisotropy, 2 runs (20 atoms, 245 k-points, spin-polarised): 22 s and 2.4 min (1,960-point k-mesh for the non-self-consistent bands) on 16 vCPUs (AMD EPYC).", "pymatgen, Ewald sums of magnetic dipoles: 1 s on 4 vCPUs (AMD EPYC).", "Together these used 48 vCPU-minutes."]}}